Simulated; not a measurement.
{"formula": "GdScO3", "space_group": "Pnma", "property": "a lanthanide's 4f levels, the gap with them, and whether a valence holds", "method": {"name": "r²SCAN+U on the 4f shell, starting from the crystal as relaxed in r²SCAN", "program": "our DFT code", "settings": {"U": 5, "valence": 3}, "run_in": "r²SCAN+U, with Gd³⁺ and U = 5 eV", "in_general": "The crystal is recalculated, unmoved, with U on the 4f electrons, their spins usually parallel, without spin–orbit coupling or multiplets. Gaps are mostly too narrow: at U = 5 eV, EuO gets 0.3 eV in its measured cell, against 0.9 measured (Steeneken, arXiv:1203.6771), and less if relaxed without U. Trivalent ions' 4f levels lie 1.5 to 2.5 eV too low against anions' states, which widens Ce³⁺'s gaps. Our DFT code or VASP gives the states and their weights on the 4f shell, and our own scripts steer the shell to its valence and read the levels from those weights.", "caveats": ["Against an anion's states this method often puts a trivalent ion's 4f levels 1.5 to 2.5 eV too low, as measured gaps show.", "The U of 5 eV was chosen here among published values, partly by the measured gaps of the lanthanides' sesquioxides, which may have included this crystal."]}, "values": {"band_gap_with_the_4f_electrons_by_r²SCAN+U_in_eV": 4.93, "position_of_the_highest_filled_4f_level_by_r²SCAN+U_in_eV": -4.9, "position_of_the_lowest_empty_4f_level_by_r²SCAN+U_in_eV": 7.0, "whether_the_4f_shell_keeps_its_valence_in_r²SCAN+U": true}, "structure": {"cell": {"a": 5.75, "b": 7.944, "c": 5.479}, "sites": [["Gd", "4c", 0.0609, 0.25, 0.4819], ["Sc", "4a", 0, 0, 0], ["O", "4c", 0.4498, 0.25, 0.6221], ["O", "8d", 0.1953, 0.5638, 0.6929]], "relaxed_in": "r²SCAN", "starting_structure": "a measured one from the Crystallography Open Database"}, "notes_on_the_results": {"notes": ["4f levels: our DFT code calculated the crystal again in r²SCAN+U, with U − J = 5 eV on Gd's 4f electrons, which are in the valence, without spin–orbit coupling and without moving an atom. It started Gd as Gd³⁺, 4f⁷, with all 4f spins parallel.", "The shell keeps that count. Its empty orbitals take 0.04 electrons more, by mixing with the neighbours' states.", "The highest filled 4f level is centred 4.9 eV below the top of the filled states that are less than half 4f, and the lowest empty one 7.0 eV above that top. Against an anion's states this method often puts a trivalent ion's 4f levels 1.5 to 2.5 eV too low, as measured gaps show.", "Band gap with the 4f electrons: 4.93 eV, from states that are 0% 4f to states that are 7% 4f.", "The spin moment on Gd is 6.88 μB, and the net spin moment 7.00 μB per formula unit."]}, "run_times": {"this_calculation": ["Our DFT code, r²SCAN+U ground state and band edges (20 atoms, 24 k-points, spin-polarised): 59 s on 16 vCPUs (AMD EPYC)."]}}